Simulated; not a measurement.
{"formula": "VS", "space_group": "Cmcm", "property": "lattice thermal conductivity", "of": {"temperature_K": 300}, "method": {"name": "the phonons' Boltzmann equation with three-phonon, four-phonon and isotope scattering but none by spins, and wave-like tunnelling between branches, on forces from r²SCAN", "program": "The DFT code, phono3py 4.13 and FourPhonon 1.3, with our own scripts for the force constants", "known_error": "In our test of r²SCAN near 300 K on 44 crystals that are bonded in three dimensions, it lay typically 13% above single crystals' measured values and 50% above polycrystals', and one in ten was off by a factor of 2. None of those was a metal or a magnet, or held hydrogen."}, "notes": ["The conductivity is a mean over directions, for the perfect lattice as it is at 0 K, whether or not that survives to this temperature.", "The force constants were fitted to the forces in 48 randomly displaced supercells, with Born charges found by perturbation theory with PBEsol+U, on the crystal as relaxed in that.", "The strongest bonds set the cubic forces' share, which says little of a loosely held atom.", "The carriers' medians are weighted by the heat that each mode carries, and that of the free path needn't be the product of the other two. These medians follow whichever modes still carry the heat, so more scattering can raise them.", "Branches are counted from the lowest at each wavevector.", "The phonons' mesh has 4,114 wavevectors, and a listed mode's share of the heat is that of all its equivalent wavevectors together. The modes nearest Γ also stand for the longer waves that the mesh misses, so their shares, and those of the lowest frequencies, depend on the mesh.", "Tunnelling between branches is in the conductivity, and is left out of the shares of the heat and of the medians. Tunnelling isn't calculated again for any figure in grains, with one isotope or without four-phonon scattering.", "The grains' walls are taken to scatter every phonon.", "The heat capacity and the diffusivity too are the vibrations' alone.", "Wavevectors q are in the reciprocal axes of the conventional cell.", "The remaining notes are on the crystal's structure and ground state.", "The crystal's structure is within 0.1 Å of space group P6_3/mmc.", "r²SCAN can choose the wrong magnetic order, or give one to a crystal that really has none."], "caution": "The crystal's structure or ground state is in some doubt; see the notes after the results.", "structure": {"cell": {"a": 3.483, "b": 6.154, "c": 5.848}, "sites": [["V", "4a", 0, 0, 0], ["S", "4c", 0, 0.3296, 0.25]], "relaxed_in": "r²SCAN", "starting_structure": "a measured one from the Crystallography Open Database"}, "values": {"conductivity_W_per_m_K": 19, "conductivity_by_axis_W_per_m_K": {"a": 16, "b": 17, "c": 24}, "isotopically_pure_conductivity_W_per_m_K": 19, "conductivity_in_100_nm_grains_W_per_m_K": 11, "lattice_thermal_diffusivity_mm2_per_s": 8.2, "isochoric_heat_capacity_MJ_per_m3_K": 2.34, "heat_carriers": {"median_free_path_nm": 47, "median_speed_km_per_s": 3.6, "median_lifetime_ps": 12, "percent_of_heat_capacity_that_carries_half_the_heat": 2.1}, "frequency_below_which_heat_is_carried_cm-1": {"50%": 95, "90%": 191}, "percent_of_heat_by_frequency_cm-1": {"0 to 25": 7, "25 to 50": 16, "50 to 75": 14, "75 to 100": 16, "100 to 125": 14, "125 to 150": 10, "150 to 175": 9, "175 to 200": 7, "200 to 225": 4, "over 225": 4}, "percent_of_heat_by_branch": {"1": 36, "2": 17, "3": 30, "4": 6, "5": 5, "6": 3, "7 to 12": 3}, "modes_that_carry_the_most_heat": [{"branch": 3, "at": "q = (0, 0, 1/11)", "equivalent_wavevectors": 2, "frequency_cm-1": 34, "speed_km_per_s": 6.4, "lifetime_ps": 290, "percent_of_heat": 3.6}, {"branch": 3, "at": "q = (1/17, 0, 0)", "equivalent_wavevectors": 2, "frequency_cm-1": 32, "speed_km_per_s": 5.7, "lifetime_ps": 190, "percent_of_heat": 2.1}, {"branch": 1, "at": "q = (0, 1/11, 1/11)", "equivalent_wavevectors": 4, "frequency_cm-1": 24, "speed_km_per_s": 3.8, "lifetime_ps": 260, "percent_of_heat": 1.9}, {"branch": 3, "at": "q = (0, 1/11, 0)", "equivalent_wavevectors": 2, "frequency_cm-1": 27, "speed_km_per_s": 5.6, "lifetime_ps": 220, "percent_of_heat": 1.9}, {"branch": 1, "at": "q = (1/17, 0, 1/11)", "equivalent_wavevectors": 4, "frequency_cm-1": 23, "speed_km_per_s": 3.1, "lifetime_ps": 330, "percent_of_heat": 1.7}, {"branch": 3, "at": "q = (1/17, 1/11, 0)", "equivalent_wavevectors": 4, "frequency_cm-1": 47, "speed_km_per_s": 6.1, "lifetime_ps": 85, "percent_of_heat": 1.7}, {"branch": 1, "at": "q = (0, 1/11, 0)", "equivalent_wavevectors": 2, "frequency_cm-1": 19, "speed_km_per_s": 3.8, "lifetime_ps": 270, "percent_of_heat": 1.1}, {"branch": 1, "at": "q = (1/17, 1/11, 0)", "equivalent_wavevectors": 4, "frequency_cm-1": 23, "speed_km_per_s": 3.3, "lifetime_ps": 190, "percent_of_heat": 1.1}], "heat_capacity_weighted_anharmonic_linewidth_percent_of_frequency": 0.82, "cubic_forces_at_classical_thermal_displacements_percent_of_harmonic": 16, "four_phonon_percent_of_heat_carrying_phonons_scattering": 6, "tunnelling_percent_of_conductivity": 1}, "ground_state": {"method": "r²SCAN", "program": "dft", "energy_above_hull_meV_per_atom": 0, "magnetic_order": "antiferromagnetic"}, "notes_on_the_results": {"notes": ["The forces are those of the antiferromagnetic state that was calculated, at 0 K. Its spins then have less symmetry than the crystal, so the fit averages the force constants over their domains, and misses the harmonic forces by 8.1%. Heat that the spins carry is left out, and so is their scattering of phonons. That scattering would lower the lattice's part, above all where the spins are disordered. In our test at 300 K, MnF₂, MnO and MnTe, and NiO and Fe₂O₃ with a U, came out at 0.7 to 1.4 times their measured conductivities, but Cr₂O₃ at 3.4 times.", "The conductivity would be 6% higher without four-phonon scattering, and 1% higher in the relaxation-time approximation.", "Our own correction for the longest sound waves, which phono3py's mesh samples poorly, gives 8% of the conductivity.", "A separate calculation of its harmonic spectrum, by frozen waves, found no imaginary mode at its own wavevectors.", "The remaining notes are on the crystal's structure and ground state.", "Its volume ends 11% larger than in the measured structure from which it began, which is beyond the usual error.", "The crystal's relaxation began in space group Pnma with 8 atoms in the primitive cell, and ended within 0.03 Å of the higher symmetry of space group Cmcm.", "In its magnetic order, a distortion shifts atoms by up to 0.09 Å, which is averaged out in the structure that is given.", "Without a U, the gap in r²SCAN of a compound with moments on an open d shell can be several times too narrow."]}, "run_times": {"this_property": ["Drawing of randomly displaced supercells: 2 s on 4 vCPUs (AMD EPYC).", "r²SCAN single point, 52 runs (spin-polarised): from 12 s (48 atoms, 2×2×2 k-mesh) to 1.8 min (80 atoms, 18 k-points) on 16 vCPUs, summing to 30 min.", "PBEsol+U single point, 2 runs (16 atoms, spin-polarised): 8 s (36 k-points) and 10 s (150 k-points) on 4 vCPUs (AMD EPYC).", "PBEsol+U relaxation (16 atoms, 36 k-points, spin-polarised, 5 steps): 16 s on 4 vCPUs (AMD EPYC).", "PBEsol+U single point with band energies, 3 runs (16 atoms, 150 k-points, spin-polarised): from 7 s (bands at 34 k-points) to 17 s (bands at 74 k-points) on 16 vCPUs (AMD EPYC), summing to 33 s.", "PBEsol+U DFPT permittivity and Born charges with their ground state (16 atoms, 72 k-points, 8×8×8 k-mesh for the field's response in a reduced basis, spin-polarised): 2.7 min on 16 vCPUs (AMD EPYC).", "phono3py and FourPhonon, phonon Boltzmann transport with three-phonon scattering and randomly sampled four-phonon processes, after a fit of force constants to given forces (4 atoms, 4,114 three-phonon q-points): 11 min on 16 vCPUs (AMD EPYC).", "Together these used 12 vCPU-hours."]}}